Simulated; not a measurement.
{"formula": "EuPdIn", "space_group": "Pnma", "property": "Bader charges", "method": {"name": "r²SCAN, with Bader's analysis of the density", "program": "our DFT code", "known_error": "In our tests on over 100 crystals, our DFT code's and VASP's mean charges of an element differed by 0.01 e in the median, and by about 0.3 e at most, in perchlorates, where our DFT code's match a calculation with all the electrons."}, "notes": ["A Bader charge is not an oxidation state: in a salt it's usually smaller, and in an alloy it also counts how the atoms share the space.", "Our own script averages the atoms' charges, and gives any maximum of the density on a bond between two like atoms of a non-metal or metalloid to those atoms.", "Electrons between the atoms, as in an electride, count as an atom's unless the density has a maximum there.", "The remaining notes are on the crystal's structure and ground state.", "r²SCAN puts Eu's filled 4f levels too high, which narrows the gap of a compound of divalent Eu or closes it, and its volume can be 5% too small.", "r²SCAN can choose the wrong magnetic order in a metal."], "values": {"mean_charges_e": {"Eu": 1.27, "Pd": -1.19, "In": -0.08}, "mean_basin_volumes_Å3": {"Eu": 20.8, "Pd": 26.0, "In": 24.1}}, "structure": {"cell": {"a": 7.431, "b": 4.494, "c": 8.498}, "sites": [["Eu", "4c", 0.0364, 0.25, 0.1789], ["Pd", "4c", 0.2693, 0.25, 0.8763], ["In", "4c", 0.1443, 0.25, 0.5629]], "relaxed_in": "r²SCAN", "starting_structure": "a calculated one from the Materials Project"}, "ground_state": {"method": "r²SCAN", "program": "our DFT code", "energy_above_hull_meV_per_atom": 0, "magnetic_order": "antiferromagnetic"}, "run_times": {"this_property": ["Our DFT code, r²SCAN single point with Bader charges (24 atoms, 160 k-points, spin-polarised): 2.0 min on 16 vCPUs (AMD EPYC)."]}}